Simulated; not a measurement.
{"material": "amorphous Al₀.₈Si₀.₂O₁.₁₆N₀.₂₉ on GaN", "family": "amorphous insulators on GaN and silicon carbide", "design": {"channel": "GaN", "host": "Al", "guest": "Si", "share": 0.2, "nitrogen": 0.2}, "what": "one periodic stack of amorphous Al₀.₈Si₀.₂O₁.₁₆N₀.₂₉ and GaN(0001), with two interfaces", "formula": "Al44Ga120H18N138O70Si11", "method": "Quenched from the melt with the learned potential PET-MAD, and partly relaxed in r²SCAN with the channel's inner planes held. The barriers use this stack's line-up, HSE06 edges for the channel, and dielectric-dependent PBE0 edges for the vibrating glass. The channel is two mirrored halves, whose backs are capped with hydrogen and face each other across a gap.", "check_against_measurements": {"summary": "Barriers for holes were compared with 18 photoemission values from three groups, mostly of simple oxides on GaN. A change of insulator within one group's values was 0.63 eV off, against 1.03 eV for predicting no change, but among the metal oxides alone it was hardly better than predicting no change. Barriers for electrons failed the same check (1.6 eV off, no better than no change), and oxynitrides, the interface's own dipole and the other properties are unchecked.", "properties": {"barrier for holes": {"bar": "missed, with an error in a change of 0.63 eV, where 0.5 was allowed and predicting no change gives 1.03", "least_change_taken_as_resolved": "0.65 eV"}}, "failed": {"barrier for electrons": "an error in a change of 1.63 eV, against a bar of 0.50 and 1.60 for predicting no change"}}, "known_limit": "Against 12 measured cases on GaN and SiC, ten of this method's conduction edges were within about 0.8 eV, as often high as low. MgO's was about 3 eV too low, and that of an oxide of Al and Ti 1.5 eV too high. So a change in the barrier for electrons between insulators was no better than predicting none.", "caveats": ["By our own rule, a cell is partly crystallised if its cations' strongest Bragg peak is over half a perfect crystal's. Glassy ones have 0.15 to 0.4 of it, and some lie between.", "The hybrid's gaps of these glasses can miss those of real films by about 2 eV either way. Silica's is 9.9 eV against a measured 8.9 (Afanas'ev and Stesmans, 2000), and MgO's barriers on GaN are 2.3 eV for holes and 0.1 for electrons, against a measured 1.2 and 2.8 (Supardan and colleagues, 2019)."], "against_photoemission": "This very pair wasn't compared. In the check's Al₂O₃ on GaN, the insulator's conduction edge over the channel's valence edge is 0.13 eV above the median of 3 series of measurements (whose values span 0.8 eV), and the barrier for holes is within 0.1 eV of the median of 2 series of measurements (whose values span 0.8 eV). Nitrogen moves the valence edge, and this design may miss by another amount.", "quench_ps": 13.8, "partly_crystallised": false, "strongest_bragg_peak_of_the_cations": 0.16, "barriers_ev": {"electrons": 3.72, "holes": -0.415}, "r2scan_gap_at_one_k_point_ev": 0.062, "largest_force_left_ev_angstrom": 0.126, "structure_from_learned_potential": {"lattice_angstrom": [[9.567, 5.524, 0.0], [-9.567, 5.524, 0.0], [0.0, 0.0, 47.686]], "sites_fractional": [["Ga", 0.0008, 0.4985, 0.5869], ["Ga", 0.1653, 0.8262, 0.5862], ["Ga", 0.0066, 0.0031, 0.587], ["Ga", 0.1761, 0.3447, 0.59], ["Ga", 0.3374, 0.6711, 0.5859], ["Ga", 0.3371, 0.1663, 0.5859], ["Ga", 0.5047, 0.5043, 0.5879], ["Ga", 0.6693, 0.84, 0.5889], ["Ga", 0.5049, 0.0054, 0.5892], ["Ga", 0.6709, 0.336, 0.5881], ["Ga", 0.8344, 0.6687, 0.5871], ["Ga", 0.837, 0.1705, 0.5883], ["N", 0.1656, 0.663, 0.5733], ["N", 0.3334, 0.996, 0.5754], ["N", 0.172, 0.1735, 0.5759], ["N", 0.3406, 0.5055, 0.5744], ["N", 0.5031, 0.8401, 0.5744], ["N", 0.5031, 0.3345, 0.5748], ["N", 0.6697, 0.6724, 0.5752], ["N", 0.8415, 0.0058, 0.5754], ["N", 0.6703, 0.1696, 0.5745], ["N", 0.8352, 0.5031, 0.5743], ["N", 0.002, 0.8339, 0.5746], ["N", 0.0057, 0.3329, 0.575], ["Ga", 0.1662, 0.6656, 0.5329], ["Ga", 0.334, 0.999, 0.5336], ["Ga", 0.1671, 0.1683, 0.534], ["Ga", 0.3341, 0.5003, 0.5336], ["Ga", 0.5009, 0.8348, 0.5338], ["Ga", 0.5011, 0.3341, 0.5336], ["Ga", 0.6668, 0.6677, 0.5339], ["Ga", 0.8341, 0.0009, 0.534], ["Ga", 0.6671, 0.1669, 0.5337], ["Ga", 0.8334, 0.5002, 0.5335], ["Ga", 0.9999, 0.833, 0.5333], ["Ga", 0.0009, 0.3327, 0.5339], ["N", 0.0, 0.5, 0.5205], ["N", 0.1667, 0.8333, 0.5205], ["N", 0.0, 0.0, 0.5205], ["N", 0.1667, 0.3333, 0.5205], ["N", 0.3333, 0.6667, 0.5205], ["N", 0.3333, 0.1667, 0.5205], ["N", 0.5, 0.5, 0.5205], ["N", 0.6667, 0.8333, 0.5205], ["N", 0.5, 0.0, 0.5205], ["N", 0.6667, 0.3333, 0.5205], ["N", 0.8333, 0.6667, 0.5205], ["N", 0.8333, 0.1667, 0.5205], ["Ga", 0.0, 0.5, 0.4795], ["Ga", 0.1667, 0.8333, 0.4795], ["Ga", 0.0, 0.0, 0.4795], ["Ga", 0.1667, 0.3333, 0.4795], ["Ga", 0.3333, 0.6667, 0.4795], ["Ga", 0.3333, 0.1667, 0.4795], ["Ga", 0.5, 0.5, 0.4795], ["Ga", 0.6667, 0.8333, 0.4795], ["Ga", 0.5, 0.0, 0.4795], ["Ga", 0.6667, 0.3333, 0.4795], ["Ga", 0.8333, 0.6667, 0.4795], ["Ga", 0.8333, 0.1667, 0.4795], ["N", 0.1667, 0.6667, 0.466], ["N", 0.3333, 1.0, 0.466], ["N", 0.1667, 0.1667, 0.466], ["N", 0.3333, 0.5, 0.466], ["N", 0.5, 0.8333, 0.466], ["N", 0.5, 0.3333, 0.466], ["N", 0.6667, 0.6667, 0.466], ["N", 0.8333, 1.0, 0.466], ["N", 0.6667, 0.1667, 0.466], ["N", 0.8333, 0.5, 0.466], ["N", 0.0, 0.8333, 0.466], ["N", 1.0, 0.3333, 0.466], ["Ga", 0.1667, 0.6667, 0.425], ["Ga", 0.3333, 1.0, 0.425], ["Ga", 0.1667, 0.1667, 0.425], ["Ga", 0.3333, 0.5, 0.425], ["Ga", 0.5, 0.8333, 0.425], ["Ga", 0.5, 0.3333, 0.425], ["Ga", 0.6667, 0.6667, 0.425], ["Ga", 0.8333, 1.0, 0.425], ["Ga", 0.6667, 0.1667, 0.425], ["Ga", 0.8333, 0.5, 0.425], ["Ga", 0.0, 0.8333, 0.425], ["Ga", 1.0, 0.3333, 0.425], ["N", 0.0, 0.5, 0.4116], ["N", 0.1667, 0.8333, 0.4116], ["N", 0.0, 0.0, 0.4116], ["N", 0.1667, 0.3333, 0.4116], ["N", 0.3333, 0.6667, 0.4116], ["N", 0.3333, 0.1667, 0.4116], ["N", 0.5, 0.5, 0.4116], ["N", 0.6667, 0.8333, 0.4116], ["N", 0.5, 0.0, 0.4116], ["N", 0.6667, 0.3333, 0.4116], ["N", 0.8333, 0.6667, 0.4116], ["N", 0.8333, 0.1667, 0.4116], ["Ga", 0.0, 0.5, 0.3705], ["Ga", 0.1667, 0.8333, 0.3705], ["Ga", 0.0, 0.0, 0.3705], ["Ga", 0.1667, 0.3333, 0.3705], ["Ga", 0.3333, 0.6667, 0.3705], ["Ga", 0.3333, 0.1667, 0.3705], ["Ga", 0.5, 0.5, 0.3705], ["Ga", 0.6667, 0.8333, 0.3705], ["Ga", 0.5, 0.0, 0.3705], ["Ga", 0.6667, 0.3333, 0.3705], ["Ga", 0.8333, 0.6667, 0.3705], ["Ga", 0.8333, 0.1667, 0.3705], ["N", 0.1667, 0.6667, 0.3571], ["N", 0.3333, 1.0, 0.3571], ["N", 0.1667, 0.1667, 0.3571], ["N", 0.3333, 0.5, 0.3571], ["N", 0.5, 0.8333, 0.3571], ["N", 0.5, 0.3333, 0.3571], ["N", 0.6667, 0.6667, 0.3571], ["N", 0.8333, 1.0, 0.3571], ["N", 0.6667, 0.1667, 0.3571], ["N", 0.8333, 0.5, 0.3571], ["N", 0.0, 0.8333, 0.3571], ["N", 1.0, 0.3333, 0.3571], ["H", 0.3333, 1.0, 0.3357], ["H", 0.1667, 0.1667, 0.3357], ["H", 0.3333, 0.5, 0.3357], ["H", 0.5, 0.8333, 0.3357], ["H", 0.6667, 0.6667, 0.3357], ["H", 0.6667, 0.1667, 0.3357], ["H", 0.8333, 0.5, 0.3357], ["H", 0.0, 0.8333, 0.3357], ["H", 1.0, 0.3333, 0.3357], ["Ga", 0.0001, 0.4957, 1.0], ["Ga", 0.1576, 0.8249, 0.998], ["Ga", 0.0071, 0.0246, 0.0004], ["Ga", 0.1596, 0.3253, 0.0031], ["Ga", 0.332, 0.6718, 0.0006], ["Ga", 0.3405, 0.1689, 0.0074], ["Ga", 0.5015, 0.503, 0.998], ["Ga", 0.6622, 0.8338, 0.0026], ["Ga", 0.5036, 0.0035, 0.0031], ["Ga", 0.6721, 0.34, 0.0011], ["Ga", 0.8313, 0.6743, 0.997], ["Ga", 0.8305, 0.1699, 0.9994], ["N", 0.1637, 0.6655, 0.0136], ["N", 0.3292, 0.9945, 0.0117], ["N", 0.1768, 0.1689, 0.0167], ["N", 0.3306, 0.4995, 0.0108], ["N", 0.4981, 0.8348, 0.0155], ["N", 0.502, 0.3395, 0.0142], ["N", 0.6643, 0.668, 0.0137], ["N", 0.831, 0.003, 0.0123], ["N", 0.6677, 0.17, 0.0148], ["N", 0.8407, 0.5116, 0.0128], ["N", 0.0003, 0.8462, 0.0105], ["N", 0.995, 0.3317, 0.0152], ["Ga", 0.1658, 0.6659, 0.0545], ["Ga", 0.332, 0.9971, 0.0551], ["Ga", 0.1666, 0.1663, 0.0569], ["Ga", 0.3341, 0.5005, 0.0539], ["Ga", 0.4997, 0.833, 0.0557], ["Ga", 0.5022, 0.3363, 0.0554], ["Ga", 0.6671, 0.6663, 0.0544], ["Ga", 0.8331, 0.0009, 0.0546], ["Ga", 0.668, 0.1678, 0.0552], ["Ga", 0.8354, 0.5025, 0.0539], ["Ga", 0.9994, 0.8344, 0.0532], ["Ga", 0.9983, 0.3335, 0.0554], ["N", 0.0, 0.5, 0.0679], ["N", 0.1667, 0.8333, 0.0679], ["N", 0.0, 0.0, 0.0679], ["N", 0.1667, 0.3333, 0.0679], ["N", 0.3333, 0.6667, 0.0679], ["N", 0.3333, 0.1667, 0.0679], ["N", 0.5, 0.5, 0.0679], ["N", 0.6667, 0.8333, 0.0679], ["N", 0.5, 0.0, 0.0679], ["N", 0.6667, 0.3333, 0.0679], ["N", 0.8333, 0.6667, 0.0679], ["N", 0.8333, 0.1667, 0.0679], ["Ga", 0.0, 0.5, 0.1089], ["Ga", 0.1667, 0.8333, 0.1089], ["Ga", 0.0, 0.0, 0.1089], ["Ga", 0.1667, 0.3333, 0.1089], ["Ga", 0.3333, 0.6667, 0.1089], ["Ga", 0.3333, 0.1667, 0.1089], ["Ga", 0.5, 0.5, 0.1089], ["Ga", 0.6667, 0.8333, 0.1089], ["Ga", 0.5, 0.0, 0.1089], ["Ga", 0.6667, 0.3333, 0.1089], ["Ga", 0.8333, 0.6667, 0.1089], ["Ga", 0.8333, 0.1667, 0.1089], ["N", 0.1667, 0.6667, 0.1224], ["N", 0.3333, 1.0, 0.1224], ["N", 0.1667, 0.1667, 0.1224], ["N", 0.3333, 0.5, 0.1224], ["N", 0.5, 0.8333, 0.1224], ["N", 0.5, 0.3333, 0.1224], ["N", 0.6667, 0.6667, 0.1224], ["N", 0.8333, 1.0, 0.1224], ["N", 0.6667, 0.1667, 0.1224], ["N", 0.8333, 0.5, 0.1224], ["N", 0.0, 0.8333, 0.1224], ["N", 1.0, 0.3333, 0.1224], ["Ga", 0.1667, 0.6667, 0.1634], ["Ga", 0.3333, 1.0, 0.1634], ["Ga", 0.1667, 0.1667, 0.1634], ["Ga", 0.3333, 0.5, 0.1634], ["Ga", 0.5, 0.8333, 0.1634], ["Ga", 0.5, 0.3333, 0.1634], ["Ga", 0.6667, 0.6667, 0.1634], ["Ga", 0.8333, 1.0, 0.1634], ["Ga", 0.6667, 0.1667, 0.1634], ["Ga", 0.8333, 0.5, 0.1634], ["Ga", 0.0, 0.8333, 0.1634], ["Ga", 1.0, 0.3333, 0.1634], ["N", 0.0, 0.5, 0.1768], ["N", 0.1667, 0.8333, 0.1768], ["N", 0.0, 0.0, 0.1768], ["N", 0.1667, 0.3333, 0.1768], ["N", 0.3333, 0.6667, 0.1768], ["N", 0.3333, 0.1667, 0.1768], ["N", 0.5, 0.5, 0.1768], ["N", 0.6667, 0.8333, 0.1768], ["N", 0.5, 0.0, 0.1768], ["N", 0.6667, 0.3333, 0.1768], ["N", 0.8333, 0.6667, 0.1768], ["N", 0.8333, 0.1667, 0.1768], ["Ga", 0.0, 0.5, 0.2179], ["Ga", 0.1667, 0.8333, 0.2179], ["Ga", 0.0, 0.0, 0.2179], ["Ga", 0.1667, 0.3333, 0.2179], ["Ga", 0.3333, 0.6667, 0.2179], ["Ga", 0.3333, 0.1667, 0.2179], ["Ga", 0.5, 0.5, 0.2179], ["Ga", 0.6667, 0.8333, 0.2179], ["Ga", 0.5, 0.0, 0.2179], ["Ga", 0.6667, 0.3333, 0.2179], ["Ga", 0.8333, 0.6667, 0.2179], ["Ga", 0.8333, 0.1667, 0.2179], ["N", 0.1667, 0.6667, 0.2313], ["N", 0.3333, 1.0, 0.2313], ["N", 0.1667, 0.1667, 0.2313], ["N", 0.3333, 0.5, 0.2313], ["N", 0.5, 0.8333, 0.2313], ["N", 0.5, 0.3333, 0.2313], ["N", 0.6667, 0.6667, 0.2313], ["N", 0.8333, 1.0, 0.2313], ["N", 0.6667, 0.1667, 0.2313], ["N", 0.8333, 0.5, 0.2313], ["N", 0.0, 0.8333, 0.2313], ["N", 1.0, 0.3333, 0.2313], ["H", 0.3333, 1.0, 0.2527], ["H", 0.1667, 0.1667, 0.2527], ["H", 0.3333, 0.5, 0.2527], ["H", 0.5, 0.8333, 0.2527], ["H", 0.6667, 0.6667, 0.2527], ["H", 0.6667, 0.1667, 0.2527], ["H", 0.8333, 0.5, 0.2527], ["H", 0.0, 0.8333, 0.2527], ["H", 1.0, 0.3333, 0.2527], ["Al", 0.4543, 0.6126, 0.7729], ["Al", 0.0964, 0.6843, 0.8314], ["O", 0.0186, 0.9386, 0.9266], ["O", 0.7048, 0.5891, 0.8211], ["Al", 0.0186, 0.1009, 0.8452], ["Al", 0.0865, 0.1762, 0.6932], ["O", 0.3566, 0.5071, 0.6723], ["O", 0.5776, 0.9284, 0.856], ["O", 0.9794, 0.4616, 0.6248], ["Al", 0.1702, 0.1318, 0.7474], ["O", 0.6191, 0.8203, 0.9631], ["Si", 0.0277, 0.6449, 0.7351], ["O", 0.8258, 0.2172, 0.7202], ["O", 0.5771, 0.3437, 0.7291], ["O", 0.339, 0.1439, 0.6259], ["O", 0.179, 0.9587, 0.6642], ["Al", 0.0009, 0.2804, 0.9497], ["Al", 0.539, 0.6908, 0.7167], ["Si", 0.4871, 0.4036, 0.7451], ["O", 0.1438, 0.0623, 0.7122], ["O", 0.2074, 0.2111, 0.6629], ["O", 0.1301, 0.7723, 0.6263], ["O", 0.5814, 0.6819, 0.8555], ["Al", 0.906, 0.5892, 0.8835], ["Al", 0.7439, 0.0027, 0.8386], ["O", 0.4705, 0.312, 0.6645], ["Al", 0.9418, 0.487, 0.7873], ["Al", 0.4777, 0.6201, 0.8862], ["O", 0.3197, 0.6874, 0.6233], ["O", 0.0398, 0.4603, 0.962], ["O", 0.9735, 0.5006, 0.8241], ["O", 0.1673, 0.6094, 0.6679], ["O", 0.5026, 0.8712, 0.9179], ["Al", 0.3749, 0.3925, 0.6507], ["Al", 0.194, 0.4635, 0.659], ["Si", 0.8857, 0.1291, 0.741], ["Si", 0.4944, 0.8526, 0.9503], ["O", 0.8183, 0.185, 0.9585], ["N", 0.5839, 0.7806, 0.7545], ["Si", 0.4222, 0.1159, 0.9009], ["O", 0.4111, 0.3593, 0.8332], ["Al", 0.6498, 0.1024, 0.7034], ["Al", 0.3523, 0.299, 0.8651], ["Si", 0.79, 0.9444, 0.6912], ["Al", 0.5829, 0.3453, 0.6935], ["O", 0.4476, 0.6193, 0.8103], ["O", 0.813, 0.1871, 0.6286], ["O", 0.53, 0.0478, 0.6284], ["O", 0.0267, 0.7885, 0.82], ["Al", 0.5167, 0.1902, 0.6463], ["O", 0.5356, 0.0088, 0.9639], ["O", 0.2228, 0.3853, 0.6274], ["Al", 0.6575, 0.1822, 0.947], ["Al", 0.733, 0.5875, 0.7833], ["O", 0.3301, 0.28, 0.7495], ["O", 0.2561, 0.72, 0.818], ["O", 0.3486, 0.4384, 0.887], ["Al", 0.8534, 0.7623, 0.8286], ["Si", 0.1947, 0.0834, 0.6449], ["O", 0.3848, 0.8565, 0.7686], ["O", 0.9427, 0.0244, 0.677], ["N", 0.8053, 0.6776, 0.9574], ["Al", 0.5209, 0.5064, 0.8162], ["O", 0.9983, 0.3634, 0.7796], ["N", 0.6638, 0.3313, 0.9633], ["O", 0.0697, 0.3296, 0.6819], ["O", 0.8504, 0.697, 0.8683], ["N", 0.0681, 0.6731, 0.7699], ["Al", 0.1231, 0.4094, 0.7514], ["Al", 0.5098, 0.7647, 0.8326], ["O", 0.3608, 0.9674, 0.8856], ["O", 0.5044, 0.5227, 0.722], ["O", 0.8266, 0.9815, 0.7243], ["O", 0.8517, 0.371, 0.6725], ["Al", 0.9543, 0.2028, 0.7997], ["O", 0.0574, 0.1972, 0.9743], ["O", 0.3478, 0.7329, 0.9637], ["Al", 0.9764, 0.7748, 0.9387], ["N", 0.1569, 0.1758, 0.8741], ["O", 0.0798, 0.2491, 0.9205], ["N", 0.5417, 0.5017, 0.7754], ["O", 0.3709, 0.7, 0.8732], ["O", 0.5267, 0.4962, 0.6266], ["Si", 0.8365, 0.3437, 0.6394], ["N", 0.878, 0.1887, 0.8368], ["Al", 0.2501, 0.702, 0.781], ["O", 0.0801, 0.164, 0.812], ["O", 0.3042, 0.1283, 0.9189], ["Si", 0.6588, 0.3297, 0.892], ["Al", 0.6647, 0.012, 0.6423], ["Al", 0.1046, 0.6167, 0.9398], ["Al", 0.0001, 0.8097, 0.643], ["Al", 0.2793, 0.7449, 0.6953], ["N", 0.682, 0.9964, 0.6791], ["O", 0.9767, 0.6381, 0.9187], ["O", 0.6759, 0.8826, 0.625], ["N", 0.6855, 0.3481, 0.6289], ["O", 0.6521, 0.8851, 0.8105], ["N", 0.635, 0.7108, 0.9079], ["N", 0.0659, 0.2311, 0.7347], ["O", 0.9522, 0.7776, 0.6789], ["Al", 0.1598, 0.3365, 0.8888], ["Al", 0.1082, 0.9035, 0.6978], ["O", 0.1502, 0.7762, 0.7137], ["N", 0.8393, 0.7861, 0.7856], ["N", 0.854, 0.9217, 0.8504], ["O", 0.0333, 0.5, 0.7252], ["O", 0.0915, 0.4211, 0.8687], ["Al", 0.1887, 0.5992, 0.8803], ["Al", 0.9201, 0.3614, 0.8504], ["O", 0.7084, 0.7658, 0.6959], ["O", 0.1926, 0.5764, 0.9157], ["N", 0.8403, 0.0772, 0.7737], ["O", 0.1278, 0.9832, 0.7658], ["O", 0.8369, 0.6706, 0.6275], ["Al", 0.9492, 0.3618, 0.6996], ["Al", 0.6833, 0.5109, 0.6414], ["Al", 0.8008, 0.6684, 0.6983], ["O", 0.5823, 0.188, 0.6821], ["O", 0.7887, 0.47, 0.7771], ["Al", 0.4602, 0.8858, 0.8836], ["O", 0.6745, 0.4621, 0.9102], ["N", 0.4117, 0.7495, 0.7158], ["O", 0.0523, 0.9823, 0.6253], ["O", 0.7038, 0.5169, 0.6786], ["Al", 0.7454, 0.7718, 0.8762], ["O", 0.4828, 0.2552, 0.8781], ["O", 0.8861, 0.6469, 0.727], ["Al", 0.7411, 0.8835, 0.7781], ["Al", 0.0256, 0.83, 0.7825], ["Si", 0.2428, 0.7393, 0.6438], ["O", 0.337, 0.8571, 0.6661], ["Al", 0.6733, 0.4795, 0.9463], ["O", 0.5374, 0.5219, 0.9593], ["Al", 0.6551, 0.6994, 0.9442], ["Si", 0.4864, 0.8616, 0.7442], ["N", 0.5929, 0.1765, 0.9116], ["N", 0.8115, 0.3967, 0.875], ["Al", 0.1329, 0.0968, 0.9108], ["N", 0.2742, 0.5616, 0.7637], ["O", 0.0836, 0.6646, 0.8682], ["O", 0.1073, 0.7607, 0.961], ["O", 0.5679, 0.0206, 0.7336]]}, "structure_after_r2scan": {"lattice_angstrom": [[9.567, 5.524, 0.0], [-9.567, 5.524, 0.0], [0.0, 0.0, 47.686]], "sites_fractional": [["Ga", 0.9981, 0.4958, 0.587], ["Ga", 0.1637, 0.8233, 0.5869], ["Ga", 0.0049, 0.0002, 0.5871], ["Ga", 0.1737, 0.3425, 0.5904], ["Ga", 0.3369, 0.6706, 0.586], ["Ga", 0.3346, 0.1629, 0.5865], ["Ga", 0.5027, 0.5014, 0.5886], ["Ga", 0.6682, 0.8374, 0.5885], ["Ga", 0.5032, 0.0016, 0.5895], ["Ga", 0.6686, 0.3326, 0.5885], ["Ga", 0.833, 0.666, 0.5876], ["Ga", 0.8353, 0.1674, 0.5885], ["N", 0.1637, 0.6602, 0.5734], ["N", 0.3318, 0.9933, 0.5754], ["N", 0.1707, 0.1713, 0.5759], ["N", 0.3394, 0.504, 0.5747], ["N", 0.5029, 0.8385, 0.5739], ["N", 0.5007, 0.3314, 0.575], ["N", 0.6681, 0.6692, 0.5753], ["N", 0.841, 0.0041, 0.575], ["N", 0.6688, 0.167, 0.5745], ["N", 0.8327, 0.5003, 0.5742], ["N", 0.0009, 0.8311, 0.5745], ["N", 0.0038, 0.3306, 0.575], ["Ga", 0.166, 0.6655, 0.5332], ["Ga", 0.3339, 0.9986, 0.534], ["Ga", 0.1671, 0.1683, 0.5343], ["Ga", 0.3341, 0.5002, 0.534], ["Ga", 0.5007, 0.8348, 0.5337], ["Ga", 0.5008, 0.3336, 0.534], ["Ga", 0.6666, 0.6672, 0.5342], ["Ga", 0.8342, 0.001, 0.5341], ["Ga", 0.6669, 0.1666, 0.534], ["Ga", 0.8331, 0.4999, 0.5337], ["Ga", 0.9998, 0.8326, 0.5336], ["Ga", 0.0007, 0.3324, 0.5342], ["N", 0.0, 0.5, 0.5205], ["N", 0.1667, 0.8333, 0.5205], ["N", 0.0, 0.0, 0.5205], ["N", 0.1667, 0.3333, 0.5205], ["N", 0.3333, 0.6667, 0.5205], ["N", 0.3333, 0.1667, 0.5205], ["N", 0.5, 0.5, 0.5205], ["N", 0.6667, 0.8333, 0.5205], ["N", 0.5, 0.0, 0.5205], ["N", 0.6667, 0.3333, 0.5205], ["N", 0.8333, 0.6667, 0.5205], ["N", 0.8333, 0.1667, 0.5205], ["Ga", 0.0, 0.5, 0.4795], ["Ga", 0.1667, 0.8333, 0.4795], ["Ga", 0.0, 0.0, 0.4795], ["Ga", 0.1667, 0.3333, 0.4795], ["Ga", 0.3333, 0.6667, 0.4795], ["Ga", 0.3333, 0.1667, 0.4795], ["Ga", 0.5, 0.5, 0.4795], ["Ga", 0.6667, 0.8333, 0.4795], ["Ga", 0.5, 0.0, 0.4795], ["Ga", 0.6667, 0.3333, 0.4795], ["Ga", 0.8333, 0.6667, 0.4795], ["Ga", 0.8333, 0.1667, 0.4795], ["N", 0.1667, 0.6667, 0.466], ["N", 0.3333, 1.0, 0.466], ["N", 0.1667, 0.1667, 0.466], ["N", 0.3333, 0.5, 0.466], ["N", 0.5, 0.8333, 0.466], ["N", 0.5, 0.3333, 0.466], ["N", 0.6667, 0.6667, 0.466], ["N", 0.8333, 1.0, 0.466], ["N", 0.6667, 0.1667, 0.466], ["N", 0.8333, 0.5, 0.466], ["N", 0.0, 0.8333, 0.466], ["N", 1.0, 0.3333, 0.466], ["Ga", 0.1667, 0.6667, 0.425], ["Ga", 0.3333, 1.0, 0.425], ["Ga", 0.1667, 0.1667, 0.425], ["Ga", 0.3333, 0.5, 0.425], ["Ga", 0.5, 0.8333, 0.425], ["Ga", 0.5, 0.3333, 0.425], ["Ga", 0.6667, 0.6667, 0.425], ["Ga", 0.8333, 1.0, 0.425], ["Ga", 0.6667, 0.1667, 0.425], ["Ga", 0.8333, 0.5, 0.425], ["Ga", 0.0, 0.8333, 0.425], ["Ga", 1.0, 0.3333, 0.425], ["N", 0.0, 0.5, 0.4116], ["N", 0.1667, 0.8333, 0.4116], ["N", 0.0, 0.0, 0.4116], ["N", 0.1667, 0.3333, 0.4116], ["N", 0.3333, 0.6667, 0.4116], ["N", 0.3333, 0.1667, 0.4116], ["N", 0.5, 0.5, 0.4116], ["N", 0.6667, 0.8333, 0.4116], ["N", 0.5, 0.0, 0.4116], ["N", 0.6667, 0.3333, 0.4116], ["N", 0.8333, 0.6667, 0.4116], ["N", 0.8333, 0.1667, 0.4116], ["Ga", 0.0, 0.5, 0.3705], ["Ga", 0.1667, 0.8333, 0.3705], ["Ga", 0.0, 0.0, 0.3705], ["Ga", 0.1667, 0.3333, 0.3705], ["Ga", 0.3333, 0.6667, 0.3705], ["Ga", 0.3333, 0.1667, 0.3705], ["Ga", 0.5, 0.5, 0.3705], ["Ga", 0.6667, 0.8333, 0.3705], ["Ga", 0.5, 0.0, 0.3705], ["Ga", 0.6667, 0.3333, 0.3705], ["Ga", 0.8333, 0.6667, 0.3705], ["Ga", 0.8333, 0.1667, 0.3705], ["N", 0.1667, 0.6667, 0.3571], ["N", 0.3333, 1.0, 0.3571], ["N", 0.1667, 0.1667, 0.3571], ["N", 0.3333, 0.5, 0.3571], ["N", 0.5, 0.8333, 0.3571], ["N", 0.5, 0.3333, 0.3571], ["N", 0.6667, 0.6667, 0.3571], ["N", 0.8333, 1.0, 0.3571], ["N", 0.6667, 0.1667, 0.3571], ["N", 0.8333, 0.5, 0.3571], ["N", 0.0, 0.8333, 0.3571], ["N", 1.0, 0.3333, 0.3571], ["H", 0.3333, 1.0, 0.3357], ["H", 0.1667, 0.1667, 0.3357], ["H", 0.3333, 0.5, 0.3357], ["H", 0.5, 0.8333, 0.3357], ["H", 0.6667, 0.6667, 0.3357], ["H", 0.6667, 0.1667, 0.3357], ["H", 0.8333, 0.5, 0.3357], ["H", 0.0, 0.8333, 0.3357], ["H", 1.0, 0.3333, 0.3357], ["Ga", 0.9978, 0.4925, 0.9998], ["Ga", 0.1541, 0.8206, 0.9972], ["Ga", 0.0054, 0.022, 0.9996], ["Ga", 0.1571, 0.3231, 0.0028], ["Ga", 0.3301, 0.6695, 0.0006], ["Ga", 0.3384, 0.1673, 0.006], ["Ga", 0.4988, 0.4999, 0.9981], ["Ga", 0.6603, 0.8315, 0.0022], ["Ga", 0.5013, 0.0008, 0.0029], ["Ga", 0.6691, 0.336, 0.0008], ["Ga", 0.8273, 0.6701, 0.9966], ["Ga", 0.8288, 0.1676, 0.9989], ["N", 0.1615, 0.6629, 0.0136], ["N", 0.3266, 0.9922, 0.0115], ["N", 0.1746, 0.1668, 0.0164], ["N", 0.3283, 0.4974, 0.0111], ["N", 0.4968, 0.8329, 0.0155], ["N", 0.5, 0.3372, 0.0144], ["N", 0.6619, 0.6659, 0.0137], ["N", 0.8296, 0.0008, 0.0122], ["N", 0.666, 0.167, 0.0149], ["N", 0.8381, 0.5082, 0.0127], ["N", 0.9976, 0.8427, 0.0103], ["N", 0.993, 0.3291, 0.0153], ["Ga", 0.1654, 0.6657, 0.0542], ["Ga", 0.3316, 0.997, 0.0546], ["Ga", 0.1666, 0.1662, 0.0565], ["Ga", 0.3336, 0.5001, 0.0537], ["Ga", 0.4997, 0.8329, 0.0556], ["Ga", 0.5015, 0.3357, 0.0552], ["Ga", 0.6668, 0.6661, 0.0543], ["Ga", 0.8329, 0.0007, 0.0542], ["Ga", 0.6679, 0.1675, 0.055], ["Ga", 0.835, 0.5023, 0.0537], ["Ga", 0.999, 0.8342, 0.0528], ["Ga", 0.998, 0.3331, 0.0553], ["N", 0.0, 0.5, 0.0679], ["N", 0.1667, 0.8333, 0.0679], ["N", 0.0, 0.0, 0.0679], ["N", 0.1667, 0.3333, 0.0679], ["N", 0.3333, 0.6667, 0.0679], ["N", 0.3333, 0.1667, 0.0679], ["N", 0.5, 0.5, 0.0679], ["N", 0.6667, 0.8333, 0.0679], ["N", 0.5, 0.0, 0.0679], ["N", 0.6667, 0.3333, 0.0679], ["N", 0.8333, 0.6667, 0.0679], ["N", 0.8333, 0.1667, 0.0679], ["Ga", 0.0, 0.5, 0.1089], ["Ga", 0.1667, 0.8333, 0.1089], ["Ga", 0.0, 0.0, 0.1089], ["Ga", 0.1667, 0.3333, 0.1089], ["Ga", 0.3333, 0.6667, 0.1089], ["Ga", 0.3333, 0.1667, 0.1089], ["Ga", 0.5, 0.5, 0.1089], ["Ga", 0.6667, 0.8333, 0.1089], ["Ga", 0.5, 0.0, 0.1089], ["Ga", 0.6667, 0.3333, 0.1089], ["Ga", 0.8333, 0.6667, 0.1089], ["Ga", 0.8333, 0.1667, 0.1089], ["N", 0.1667, 0.6667, 0.1224], ["N", 0.3333, 1.0, 0.1224], ["N", 0.1667, 0.1667, 0.1224], ["N", 0.3333, 0.5, 0.1224], ["N", 0.5, 0.8333, 0.1224], ["N", 0.5, 0.3333, 0.1224], ["N", 0.6667, 0.6667, 0.1224], ["N", 0.8333, 1.0, 0.1224], ["N", 0.6667, 0.1667, 0.1224], ["N", 0.8333, 0.5, 0.1224], ["N", 0.0, 0.8333, 0.1224], ["N", 1.0, 0.3333, 0.1224], ["Ga", 0.1667, 0.6667, 0.1634], ["Ga", 0.3333, 1.0, 0.1634], ["Ga", 0.1667, 0.1667, 0.1634], ["Ga", 0.3333, 0.5, 0.1634], ["Ga", 0.5, 0.8333, 0.1634], ["Ga", 0.5, 0.3333, 0.1634], ["Ga", 0.6667, 0.6667, 0.1634], ["Ga", 0.8333, 1.0, 0.1634], ["Ga", 0.6667, 0.1667, 0.1634], ["Ga", 0.8333, 0.5, 0.1634], ["Ga", 0.0, 0.8333, 0.1634], ["Ga", 1.0, 0.3333, 0.1634], ["N", 0.0, 0.5, 0.1768], ["N", 0.1667, 0.8333, 0.1768], ["N", 0.0, 0.0, 0.1768], ["N", 0.1667, 0.3333, 0.1768], ["N", 0.3333, 0.6667, 0.1768], ["N", 0.3333, 0.1667, 0.1768], ["N", 0.5, 0.5, 0.1768], ["N", 0.6667, 0.8333, 0.1768], ["N", 0.5, 0.0, 0.1768], ["N", 0.6667, 0.3333, 0.1768], ["N", 0.8333, 0.6667, 0.1768], ["N", 0.8333, 0.1667, 0.1768], ["Ga", 0.0, 0.5, 0.2179], ["Ga", 0.1667, 0.8333, 0.2179], ["Ga", 0.0, 0.0, 0.2179], ["Ga", 0.1667, 0.3333, 0.2179], ["Ga", 0.3333, 0.6667, 0.2179], ["Ga", 0.3333, 0.1667, 0.2179], ["Ga", 0.5, 0.5, 0.2179], ["Ga", 0.6667, 0.8333, 0.2179], ["Ga", 0.5, 0.0, 0.2179], ["Ga", 0.6667, 0.3333, 0.2179], ["Ga", 0.8333, 0.6667, 0.2179], ["Ga", 0.8333, 0.1667, 0.2179], ["N", 0.1667, 0.6667, 0.2313], ["N", 0.3333, 1.0, 0.2313], ["N", 0.1667, 0.1667, 0.2313], ["N", 0.3333, 0.5, 0.2313], ["N", 0.5, 0.8333, 0.2313], ["N", 0.5, 0.3333, 0.2313], ["N", 0.6667, 0.6667, 0.2313], ["N", 0.8333, 1.0, 0.2313], ["N", 0.6667, 0.1667, 0.2313], ["N", 0.8333, 0.5, 0.2313], ["N", 0.0, 0.8333, 0.2313], ["N", 1.0, 0.3333, 0.2313], ["H", 0.3333, 1.0, 0.2527], ["H", 0.1667, 0.1667, 0.2527], ["H", 0.3333, 0.5, 0.2527], ["H", 0.5, 0.8333, 0.2527], ["H", 0.6667, 0.6667, 0.2527], ["H", 0.6667, 0.1667, 0.2527], ["H", 0.8333, 0.5, 0.2527], ["H", 0.0, 0.8333, 0.2527], ["H", 1.0, 0.3333, 0.2527], ["Al", 0.4448, 0.5976, 0.7732], ["Al", 0.0839, 0.6677, 0.8313], ["O", 0.0066, 0.9276, 0.9267], ["O", 0.6927, 0.571, 0.8216], ["Al", 0.0032, 0.0842, 0.8449], ["Al", 0.0758, 0.163, 0.6939], ["O", 0.3523, 0.4968, 0.6731], ["O", 0.5627, 0.91, 0.856], ["O", 0.9727, 0.4574, 0.6244], ["Al", 0.1602, 0.1159, 0.7474], ["O", 0.6157, 0.8154, 0.9629], ["Si", 0.0172, 0.6332, 0.7353], ["O", 0.8158, 0.2031, 0.7206], ["O", 0.5633, 0.3205, 0.7302], ["O", 0.3325, 0.137, 0.6261], ["O", 0.1657, 0.9483, 0.6642], ["Al", 0.9952, 0.2735, 0.9488], ["Al", 0.5306, 0.6745, 0.7169], ["Si", 0.4785, 0.3884, 0.7455], ["O", 0.1365, 0.0515, 0.7117], ["O", 0.1997, 0.2039, 0.663], ["O", 0.1261, 0.7672, 0.6264], ["O", 0.5673, 0.6636, 0.8556], ["Al", 0.8938, 0.5749, 0.8831], ["Al", 0.7297, 0.9855, 0.8389], ["O", 0.4641, 0.302, 0.6651], ["Al", 0.93, 0.47, 0.7871], ["Al", 0.464, 0.6029, 0.8863], ["O", 0.3327, 0.7078, 0.6226], ["O", 0.0302, 0.4524, 0.9621], ["O", 0.9604, 0.484, 0.8239], ["O", 0.1681, 0.603, 0.6667], ["O", 0.4945, 0.8649, 0.9179], ["Al", 0.3715, 0.3842, 0.6515], ["Al", 0.1887, 0.4519, 0.6609], ["Si", 0.8737, 0.1129, 0.7415], ["Si", 0.4902, 0.8468, 0.9502], ["O", 0.8132, 0.1797, 0.9584], ["N", 0.5737, 0.7631, 0.7542], ["Si", 0.4115, 0.1018, 0.9008], ["O", 0.3955, 0.3418, 0.8327], ["Al", 0.6409, 0.0899, 0.7039], ["Al", 0.3398, 0.2815, 0.8647], ["Si", 0.7807, 0.9328, 0.6909], ["Al", 0.575, 0.3359, 0.6946], ["O", 0.4365, 0.603, 0.8103], ["O", 0.8098, 0.1824, 0.6283], ["O", 0.5269, 0.0434, 0.6284], ["O", 0.0159, 0.7738, 0.8203], ["Al", 0.5135, 0.1834, 0.6473], ["O", 0.5315, 0.0025, 0.964], ["O", 0.2198, 0.3838, 0.6277], ["Al", 0.6508, 0.1745, 0.9466], ["Al", 0.722, 0.5718, 0.7839], ["O", 0.3172, 0.2706, 0.749], ["O", 0.2434, 0.7023, 0.8181], ["O", 0.3358, 0.421, 0.8867], ["Al", 0.8411, 0.7473, 0.8285], ["Si", 0.1878, 0.0763, 0.6452], ["O", 0.3724, 0.8373, 0.7681], ["O", 0.9337, 0.0136, 0.6763], ["N", 0.7951, 0.6674, 0.9572], ["Al", 0.5091, 0.4901, 0.8165], ["O", 0.9863, 0.345, 0.7799], ["N", 0.6534, 0.322, 0.9632], ["O", 0.0625, 0.3188, 0.683], ["O", 0.8369, 0.6815, 0.8685], ["N", 0.0576, 0.6578, 0.7702], ["Al", 0.1203, 0.3841, 0.7545], ["Al", 0.4984, 0.7476, 0.8326], ["O", 0.3491, 0.953, 0.8855], ["O", 0.5075, 0.5081, 0.721], ["O", 0.8182, 0.9684, 0.7239], ["O", 0.849, 0.3618, 0.6725], ["Al", 0.937, 0.1828, 0.8001], ["O", 0.0544, 0.1955, 0.974], ["O", 0.3452, 0.727, 0.9638], ["Al", 0.9648, 0.7636, 0.9382], ["N", 0.1446, 0.1585, 0.8735], ["O", 0.0686, 0.235, 0.9199], ["N", 0.531, 0.4858, 0.7757], ["O", 0.357, 0.6829, 0.8742], ["O", 0.5233, 0.4881, 0.627], ["Si", 0.8327, 0.3381, 0.6396], ["N", 0.8653, 0.1712, 0.8372], ["Al", 0.2387, 0.6843, 0.781], ["O", 0.0633, 0.1425, 0.8113], ["O", 0.2926, 0.1135, 0.9188], ["Si", 0.6465, 0.3167, 0.892], ["Al", 0.6617, 0.0069, 0.6424], ["Al", 0.0895, 0.6049, 0.9394], ["Al", 0.9963, 0.8047, 0.6439], ["Al", 0.2719, 0.736, 0.6959], ["N", 0.6746, 0.9872, 0.6789], ["O", 0.9629, 0.6254, 0.9185], ["O", 0.6768, 0.8826, 0.6242], ["N", 0.6815, 0.3422, 0.629], ["O", 0.6395, 0.8683, 0.8107], ["N", 0.6214, 0.6991, 0.9078], ["N", 0.0545, 0.2131, 0.7354], ["O", 0.9435, 0.765, 0.6791], ["Al", 0.147, 0.3184, 0.8879], ["Al", 0.0985, 0.8904, 0.6986], ["O", 0.1417, 0.7648, 0.714], ["N", 0.8277, 0.7699, 0.7863], ["N", 0.8405, 0.9055, 0.8506], ["O", 0.0175, 0.4917, 0.7242], ["O", 0.0786, 0.4057, 0.8689], ["Al", 0.1746, 0.5828, 0.8807], ["Al", 0.9068, 0.345, 0.8504], ["O", 0.6985, 0.7541, 0.6951], ["O", 0.1791, 0.5637, 0.9162], ["N", 0.8237, 0.0592, 0.7738], ["O", 0.1157, 0.9639, 0.7647], ["O", 0.8335, 0.6653, 0.6275], ["Al", 0.9398, 0.3496, 0.7007], ["Al", 0.6813, 0.5053, 0.6421], ["Al", 0.7915, 0.6587, 0.6989], ["O", 0.5785, 0.1806, 0.6824], ["O", 0.7784, 0.4562, 0.7767], ["Al", 0.4461, 0.8689, 0.8835], ["O", 0.6594, 0.448, 0.91], ["N", 0.4034, 0.733, 0.7152], ["O", 0.0481, 0.9771, 0.6249], ["O", 0.6991, 0.5061, 0.679], ["Al", 0.7321, 0.7564, 0.8761], ["O", 0.4715, 0.2399, 0.8778], ["O", 0.8792, 0.644, 0.7278], ["Al", 0.7291, 0.8664, 0.7785], ["Al", 0.0134, 0.8142, 0.7828], ["Si", 0.2424, 0.7383, 0.6441], ["O", 0.3278, 0.8538, 0.6674], ["Al", 0.6604, 0.4686, 0.9459], ["O", 0.5281, 0.5141, 0.9595], ["Al", 0.646, 0.6909, 0.9438], ["Si", 0.476, 0.8438, 0.744], ["N", 0.5822, 0.1645, 0.9117], ["N", 0.7996, 0.3828, 0.8751], ["Al", 0.1223, 0.0828, 0.9102], ["N", 0.2651, 0.5448, 0.7641], ["O", 0.071, 0.6486, 0.8682], ["O", 0.0975, 0.7509, 0.9607], ["O", 0.5561, 0.0028, 0.7332]]}, "definitions": "The barrier for holes is the channel's valence edge less the insulator's, and that for electrons is the insulator's conduction edge less the channel's. By our own rule, the glass's valence edge passes over one filled level for every 20 anions, which in oxides usually puts it 0.2 to 0.7 eV under the highest, and with nitrogen can put it further. Its conduction edge passes over up to as many empty levels that are spread over fewer than ten atoms.", "run_times": ["r²SCAN and HSE06 on the channel's crystal (4 atoms): 11 s on 16 vCPUs (Intel Xeon).", "melt, quench and vibrations of the glass with PET-MAD, 6 runs (125 atoms): 2,082 to 2,630 s each on 4 vCPUs (AMD EPYC).", "r²SCAN relaxation of the glass in the DFT code, 6 runs (125 atoms): 127 to 784 s each on 16 vCPUs (Intel Xeon).", "levels of the glass in the DFT code, once with HSE06 and twice with dielectric-dependent PBE0, 6 runs (125 atoms): 215 to 430 s each on 16 vCPUs (Intel Xeon).", "melt and quench of the insulator on the channel with PET-MAD, 10 runs (311 atoms): 1,290 to 1,848 s each on 16 vCPUs (AMD EPYC).", "r²SCAN relaxation of the stack in the DFT code, 10 runs (401 atoms): 410 to 2,162 s each on 16 vCPUs (AMD EPYC, Intel Xeon)."]}